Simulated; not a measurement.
{"formula": "MgCoBr4", "space_group": "C2/m", "property": "band gap", "method": {"name": "HSE06, without phonons or spin–orbit coupling", "program": "dft", "known_error": "In our tests on 44 magnetic insulators of 3d metals, HSE06 missed the measured gap, mostly an edge of absorption, by 0.7 eV on average, and was usually too wide."}, "notes": ["Whether the gap is direct is judged in the zone of the magnetic cell, which is twice as large as the crystal's primitive cell and folds its bands.", "Excitations within a partly filled d shell can absorb light far below this gap.", "The remaining notes are on the crystal's structure and ground state.", "r²SCAN+U+rVV10 can choose the wrong magnetic order, or give one to a crystal that really has none."], "structure": {"cell": {"a": 12.6, "b": 3.785, "c": 6.555, "beta": 99.97}, "sites": [["Mg", "2a", 0, 0, 0], ["Co", "2d", 0, 0.5, 0.5], ["Br", "4i", 0.1172, 0, 0.3779], ["Br", "4i", 0.3804, 0, 0.1318]], "relaxed_in": "r²SCAN+U+rVV10 (U = 2.3 eV on Co)", "starting_structure": "a calculated one from the Alexandria database"}, "values": {"band_gap_eV": 3.67, "gap_type": "indirect, but nearly direct", "least_direct_gap_eV": 3.69, "sizes_of_the_largest_moments_within_atomic_spheres_μB": {"Co": 2.68}}, "ground_state": {"method": "r²SCAN+U+rVV10", "program": "dft", "energy_above_hull_meV_per_atom": 4, "band_gap_eV": 2.74, "magnetic_order": "antiferromagnetic"}, "run_times": {"this_property": ["HSE06 single point with band energies (12 atoms, 24 k-points, bands at 8 k-points, spin-polarised): 26 s on 16 vCPUs (AMD EPYC)."]}}